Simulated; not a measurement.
{"formula": "Zn2SeS", "space_group": "P-4m2", "property": "point defect", "of": {"defect": "S on Se's site"}, "method": {"name": "HSE06 supercell at one k-point, with the atoms held where r²SCAN left them after a search in PBEsol, and corrected for its size", "program": "VASP 6.6.1, with our DFT code for the band gap and the permittivities, and pydefect 0.10.1 for the correction", "known_error": "This sort of defect wasn't checked systematically, but donors' levels deeper than 0.1 eV were 0.3 eV from measured ones on average, and anion vacancies' 0.5 eV."}, "notes": ["VASP then ran HSE06 on one of the defect's structures and on the perfect cell, with the atoms held. Those are the states that were stable in r²SCAN or might become so, and the hybrid hasn't tested any other charge. The valence-band top is the perfect cell's highest level, moved by r²SCAN's step from its k-point to the true top, and the gap of 2.8 eV is HSE06's by our DFT code.", "An electron that might trap itself beside it wasn't sought. Only the nearest neighbours are listed, so longer bonds may be left out.", "The remaining notes are on the crystal's structure and ground state.", "The gap in r²SCAN is typically 20 to 30% too narrow, by our tests."], "caution": "Some of these results are doubtful; see the notes after them.", "structure": {"cell": {"a": 3.909, "c": 5.527}, "sites": [["Zn", "2g", 0, 0.5, 0.2629], ["Se", "1a", 0, 0, 0], ["S", "1c", 0.5, 0.5, 0.5]], "relaxed_in": "r²SCAN", "starting_structure": "a calculated one from the Materials Project"}, "values": {"host_band_gap_eV": 2.76, "stable_charges": [0], "transition_levels": []}, "ground_state": {"method": "r²SCAN", "program": "our DFT code", "energy_above_hull_meV_per_atom": 10, "magnetic_order": "none"}, "notes_on_the_results": {"notes": ["Charges from +2 to −2 were calculated, in a supercell of 48 atoms whose images lie 10.3 Å apart. There, at one mean-value k-point, away from Γ, VASP relaxed 14 defect structures with PBEsol, and then, with r²SCAN, the best at each charge that the defect held. A relaxation stops, often at its first step in the second functional, once it is predicted to gain under 4 meV more in the first or 8 meV in the second, and that gain is counted. One that runs out of steps may have up to 50 meV left. The size correction (after Kumagai and Oba) uses a static permittivity of 9.0.", "The defect is neutral at every Fermi level, with no level found in the gap. No positive state was found to be stable in the gap. No negative state was found to be stable in the gap.", "Counting from the valence-band top, the study from r²SCAN's energies, in the same gap, has no level in the gap.", "At a charge of 0, it has 4 Zn at 2.35 Å, where Se had 4 Zn at 2.44 Å.", "HSE06 often makes so wide a gap too narrow, by a few tenths of an eV or, in the widest, by over 2 eV, so levels may lie further from one edge or both than is given, and one just inside the true gap may be missed."]}, "run_times": {"this_property": ["Our DFT code, r²SCAN single point (4 atoms, 96 k-points): 10 s on 4 vCPUs (AMD EPYC 7R43).", "Our DFT code, HSE06 single point (4 atoms, 108 k-points): 9 s on 16 vCPUs (Intel Xeon).", "Our DFT code, r²SCAN single point with band energies (4 atoms, 216 k-points, bands at 4 k-points): 4 s on 4 vCPUs (AMD EPYC 9R45).", "Our DFT code, r²SCAN DFPT Γ-point phonons, permittivity and Born charges with their ground state (4 atoms, 245 k-points, further k-points of its own for the field's response): 20 s on 4 vCPUs (AMD EPYC 9R45).", "pydefect, finite-size charge corrections, 12 runs: 1 to 3 s each on 4 vCPUs, summing to 25 s.", "Its runs, timed or not, include those on the perfect crystal, and the semilocal search for the defect's structures."]}}